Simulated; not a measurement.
{"material": "TiB₂ on InGaP₂(001)", "family": "semiconductors under one contact", "design": {"semiconductor": "InGaP2", "face": "(001)", "contact": "TiB2"}, "name": "TiB₂ on InGaP₂(001)", "semiconductor": "InGaP2", "semiconductor_face": "(001)", "contact": "TiB2", "contact_structure": "AlB₂ type", "contact_space_group": "P6/mmm", "spin": "none, so any magnetic order is left out", "terminating_element": null, "segregated_element": null, "method": "Periodic cells of alternating semiconductor and contact, each with two interfaces and its own orientation of the contact, which takes the strain. The learned potential PET-MAD chose each cell's endings and arrangement. Our DFT code then relaxed all but the semiconductor's middle in r²SCAN (PAW, 480 eV). A barrier joins r²SCAN's Fermi level to the bulk's HSE06 band edges through the electrostatic potential in that middle, with spin–orbit coupling in the valence edge. It and the interface energy are means of the cell's two interfaces. The interface energy is against the bulk semiconductor and the strained contact, whose strain energy is the learned potential's, at the chemical potentials given, which are in the middle of any range that is left free, and against the pure element for any added atoms. That with no reservoir has each cell at the potentials that favour it least, of those that the two crystals allow with the difference between the two mixed elements held as given. A relaxation has settled once its forces are under 0.12 eV/Å and the next step promises under 0.03 eV, or once they are under 0.35 eV/Å and two steps have gained under 0.03 eV.", "check_against_measurements": {"summary": "The calculated electron barriers were compared with 84 published values, for cleanly laid metals and a few silicides on 16 semiconductors, and their difference between two semiconductors under one contact was 0.42 eV off (root mean square), or 0.38 eV without two partly finished cases. Diamond, SiC, GaN and ZnO were then set aside, as their barriers had been 0.6 to 1.2 eV off in separate checks of changing the contact, and on the other eleven it was 0.30 eV off, against 0.58 eV for predicting none, with barriers that were 0.16 eV too low on average, and nearly 0.4 eV on ZnS, ZnTe and CdTe. The difference between two contacts on one III–V crystal was worse than predicting none, and so was that between two nitrides or other such compounds on Si or Ge. On Ge, counting a later comparison, six of the seven contacts that were calculated under 0.35 eV measure 0.49 to 0.60. The ordered alloys, InAs, GaSb, AlSb, AlP, BP, BAs, BeTe, CdSe, the polar faces of CdS, compound contacts on any of these but Si and Ge, hole barriers, interface energies and the effect of changing the face are unchecked.", "properties": {"electron barrier": {"bar": "missed, with an error in a change of 0.42 eV, against a bar of 0.40 and 1.50 for predicting no change, once two partly finished cases are counted", "least_change_taken_as_resolved": "0.45 eV"}}, "failed": {"a barrier's change between two contacts on one III–V crystal": "an error in a change of 0.22 eV, against a bar of 0.40 and 0.17 for predicting no change", "a barrier's change between two nitrides or other such compounds on Si or Ge": "an error in a change of 0.36 eV, against a bar of 0.40 and 0.26 for predicting no change"}}, "notes": ["every interface is clean and at 0 K; the search lets the outer 3 to 4 Å of each crystal mix, which for a reactive metal can take up most or all of the contact, as that may be only 11 Å thick", "the search is short and can miss the lowest arrangement, and the barriers have no image lowering or band bending", "the k-mesh is shifted to leave out the zone's centre, so states at a band's very edge aren't sampled; a negative barrier means that the Fermi level lies in the band, and its size is rough", "VASP supplied the band edges' small steps from the k-mesh to the true extrema, and the spin–orbit shift", "the two mixed elements' chemical potentials differ as the energies of formation of InP and GaP do, or as nearly as the contact allows", "InGaP₂ is an ordered crystal, which stands for the alloy with equal parts"], "caution": "Some of these results are doubtful; see the notes after them.", "electron_barrier_eV": 0.73, "hole_barrier_eV": 1.0, "hse06_band_gap_eV": 1.73, "interface_energy_J_per_m2": 1.7, "interface_energy_with_no_reservoir_J_per_m2": 3.43, "values_are": "means over the cells", "cells_without_a_result": 0, "barrier_standard_error_eV": 0.09, "barrier_standard_error_is": "from the difference between a cell's two interfaces", "chemical_potentials_against_the_elements_eV": {"In": -0.35, "Ga": -0.64, "P": -0.35, "Ti": -1.68, "B": -0.84}, "cells": [{"contact_face": "(10-10)", "contact_strains_percent": [4.6, -1.8], "area_angstrom2": 80.1, "formula": "B80Ga20In20P49Ti48", "electron_barrier_eV": 0.77, "hole_barrier_eV": 0.96, "interface_energy_J_per_m2": 1.54, "rough_electron_barriers_at_the_semiconductors_upper_and_lower_faces_from_the_field_in_its_middle_eV": [0.57, 0.97], "k_mesh": [4, 4, 1], "largest_force_eV_per_angstrom": 0.076, "relaxation_settled": true, "thickest_mixed_layer_angstrom": 0.0, "contact_atoms": 128, "contact_atoms_over_3.6_angstrom_from_the_semiconductors": 82, "structure_from_the_learned_potential": {"lattice_angstrom": [[4.002, 8.004, 0.0], [-8.004, 4.002, 0.0], [-4.082, -0.107, 39.333]], "species": ["Ti", "Ti", "Ti", "Ti", "Ti", "Ti", "Ti", "Ti", "B", "B", "B", "B", "B", "B", "B", "B", "B", "B", "B", "B", "B", "B", "B", "B", "Ti", "Ti", "Ti", "Ti", "Ti", "Ti", "Ti", "Ti", "P", "P", "P", "P", "P", "P", "P", "In", "In", "In", "In", "In", "P", "P", "P", "P", "P", "Ga", "Ga", "Ga", "Ga", "Ga", "P", "P", "P", "P", "P", "In", "In", "In", "In", "In", "P", "P", "P", "P", "P", "Ga", "Ga", "Ga", "Ga", "Ga", "P", "P", "P", "P", "P", "In", "In", "In", "In", "In", "P", "P", "P", "P", "P", "Ga", "Ga", "Ga", "Ga", "Ga", "P", "P", "P", "P", "P", "In", "In", "In", "In", "In", "P", "P", "P", "P", "P", "Ga", "Ga", "Ga", "Ga", "Ga", "P", "P", "P", "P", "P", "P", "P", "Ti", "Ti", "Ti", "Ti", "Ti", "Ti", "Ti", "Ti", "B", "B", "B", "B", "B", "B", "B", "B", "B", "B", "B", "B", "B", "B", "B", "B", "Ti", "Ti", "Ti", "Ti", "Ti", "Ti", "Ti", "Ti", "B", "B", "B", "B", "B", "B", "B", "B", "B", "B", "B", "B", "B", "B", "B", "B", "Ti", "Ti", "Ti", "Ti", "Ti", "Ti", "Ti", "Ti", "B", "B", "B", "B", "B", "B", "B", "B", "B", "B", "B", "B", "B", "B", "B", "B", "Ti", "Ti", "Ti", "Ti", "Ti", "Ti", "Ti", "Ti", "B", "B", "B", "B", "B", "B", "B", "B", "B", "B", "B", "B", "B", "B", "B", "B"], "cartesian_positions_angstrom": [[-1.135, 8.415, -15.74], [-5.141, 10.415, -15.736], [-2.137, 1.41, -15.738], [-4.138, 7.41, -15.725], [-0.133, 5.413, -15.73], [-6.143, 3.416, -15.731], [-7.142, 6.413, -15.724], [-3.138, 4.418, -15.724], [-3.14, 9.408, -14.867], [-8.152, 4.411, -14.866], [0.876, 7.417, -14.872], [-2.137, 6.417, -14.854], [-4.14, 2.416, -14.863], [-1.134, 3.413, -14.854], [-6.143, 8.411, -14.847], [-5.142, 5.417, -14.834], [-1.643, 9.912, -14.038], [-2.632, 2.906, -14.025], [-3.631, 5.918, -13.992], [-0.631, 6.917, -14.02], [-4.649, 8.913, -14.006], [-6.647, 4.919, -13.998], [0.365, 3.909, -13.981], [2.361, 7.914, -13.982], [-3.659, 10.896, -13.193], [-0.656, 1.904, -13.166], [0.373, 8.925, -13.182], [-2.633, 7.925, -13.135], [1.376, 5.919, -13.154], [-4.642, 3.908, -13.134], [-5.647, 6.919, -13.062], [-1.62, 4.918, -13.125], [-1.62, 9.94, -12.032], [-0.527, 6.965, -12.029], [-4.658, 8.981, -11.983], [-3.635, 5.893, -11.985], [-2.634, 2.89, -11.998], [-6.783, 4.819, -11.987], [0.344, 3.924, -11.969], [2.014, 6.516, -9.991], [-1.97, 1.387, -9.895], [-6.004, 6.433, -9.976], [-2.032, 6.627, -9.702], [-2.013, 9.427, -9.527], [0.008, 2.03, -8.4], [0.049, 5.968, -8.386], [-3.904, 1.993, -8.316], [-4.098, 10.028, -8.306], [-4.068, 6.002, -8.324], [-3.988, 4.0, -7.028], [-4.065, 7.999, -6.988], [0.045, 0.035, -7.036], [-0.024, 4.001, -7.058], [0.047, 7.969, -7.006], [-5.985, 3.999, -5.718], [1.954, 3.996, -5.704], [2.043, 8.006, -5.71], [-1.995, 4.009, -5.722], [-2.003, 8.0, -5.736], [-2.001, 10.005, -4.164], [-6.003, 6.003, -4.164], [2.001, 6.003, -4.164], [-2.001, 2.001, -4.164], [-2.001, 6.003, -4.164], [0.0, 10.005, -2.616], [-4.002, 6.003, -2.616], [-4.002, 10.005, -2.616], [0.0, 2.001, -2.616], [0.0, 6.003, -2.616], [-4.002, 4.002, -1.308], [-4.002, 8.004, -1.308], [0.0, 0.0, -1.308], [0.0, 4.002, -1.308], [0.0, 8.004, -1.308], [-6.003, 4.002, 0.0], [2.001, 4.002, 0.0], [2.001, 8.004, 0.0], [-2.001, 4.002, 0.0], [-2.001, 8.004, 0.0], [-2.001, 10.005, 1.549], [-6.003, 6.003, 1.549], [2.001, 6.003, 1.549], [-2.001, 2.001, 1.549], [-2.001, 6.003, 1.549], [0.0, 10.005, 3.098], [-4.002, 6.003, 3.098], [-4.002, 10.005, 3.098], [0.0, 2.001, 3.098], [0.0, 6.003, 3.098], [-4.002, 4.002, 4.406], [-4.002, 8.004, 4.406], [0.0, 0.0, 4.406], [0.0, 4.002, 4.406], [0.0, 8.004, 4.406], [-6.013, 4.049, 5.698], [2.006, 4.013, 5.731], [2.007, 7.963, 5.732], [-1.992, 3.941, 5.683], [-2.01, 8.02, 5.751], [-2.034, 5.927, 7.198], [-1.926, 1.96, 7.262], [-6.04, 6.028, 7.282], [-2.048, 10.094, 7.256], [2.01, 5.985, 7.326], [-3.965, 2.03, 8.746], [-0.055, 5.926, 8.808], [-4.02, 5.973, 8.815], [0.016, 1.963, 8.922], [-4.013, 10.094, 8.933], [-0.742, 8.011, 9.709], [-3.199, 8.016, 9.735], [-3.906, 3.966, 10.116], [-0.232, 3.984, 10.23], [-7.703, 4.038, 10.396], [-2.194, 4.304, 11.861], [-5.374, 3.254, 11.945], [-6.196, 6.324, 11.993], [-1.267, 1.271, 12.003], [0.931, 5.366, 12.004], [-0.196, 8.302, 12.04], [-3.246, 7.369, 12.062], [-0.217, 3.297, 13.088], [-7.241, 4.302, 13.122], [-1.227, 6.299, 13.13], [-4.228, 5.31, 13.134], [-3.224, 2.302, 13.155], [-2.21, 9.294, 13.19], [1.801, 7.314, 13.194], [-5.2, 8.315, 13.201], [-4.212, 10.314, 13.983], [-6.224, 6.304, 13.988], [-1.214, 1.298, 14.01], [-5.219, 3.308, 14.009], [0.79, 5.294, 14.012], [-2.222, 4.305, 14.022], [-0.217, 8.293, 14.046], [-3.224, 7.312, 14.066], [-0.719, 4.8, 14.844], [-3.722, 3.808, 14.851], [0.282, 1.806, 14.854], [-2.725, 10.81, 14.861], [1.282, 8.81, 14.872], [-4.724, 6.8, 14.874], [-1.716, 7.799, 14.88], [2.296, 5.81, 14.88], [-1.722, 2.81, 15.726], [-5.72, 4.804, 15.729], [-2.718, 5.797, 15.733], [1.285, 3.805, 15.735], [-0.719, 9.811, 15.736], [0.286, 6.801, 15.74], [3.285, 7.806, 15.742], [-3.717, 8.814, 15.751], [-2.717, 10.814, 16.627], [-1.715, 7.804, 16.632], [1.285, 8.808, 16.627], [2.285, 5.806, 16.634], [-4.722, 6.802, 16.628], [-3.721, 3.805, 16.619], [-0.716, 4.801, 16.616], [0.282, 1.805, 16.614], [-4.219, 10.311, 17.496], [-3.22, 7.305, 17.492], [-0.216, 8.307, 17.493], [0.782, 5.304, 17.492], [-6.222, 6.304, 17.49], [-5.22, 3.307, 17.49], [-2.218, 4.304, 17.484], [-1.217, 1.306, 17.488], [-5.22, 8.306, 18.362], [-4.219, 5.304, 18.358], [-1.216, 6.304, 18.358], [-0.217, 3.305, 18.356], [-7.22, 4.308, 18.36], [-2.217, 9.309, 18.362], [-3.218, 2.306, 18.357], [1.784, 7.308, 18.363], [-4.218, 10.31, 19.239], [-3.219, 7.305, 19.236], [-0.216, 8.308, 19.238], [0.782, 5.304, 19.238], [-6.222, 6.305, 19.237], [-5.219, 3.306, 19.238], [-2.218, 4.304, 19.234], [-1.216, 1.306, 19.236], [2.284, 5.807, 20.105], [-4.72, 6.805, 20.103], [-1.717, 7.807, 20.102], [-0.719, 4.804, 20.105], [0.282, 1.804, 20.108], [-2.718, 10.811, 20.106], [-3.718, 3.805, 20.105], [1.285, 8.81, 20.105], [1.284, 3.804, 20.98], [-5.719, 4.807, 20.981], [-2.718, 5.804, 20.977], [-1.717, 2.804, 20.982], [3.285, 7.81, 20.982], [-3.719, 8.809, 20.976], [-0.716, 9.81, 20.978], [0.284, 6.807, 20.977], [2.284, 5.807, 21.849], [-4.72, 6.805, 21.849], [-1.717, 7.807, 21.844], [-0.719, 4.803, 21.852], [0.282, 1.805, 21.857], [-2.717, 10.811, 21.852], [-3.717, 3.804, 21.853], [1.285, 8.81, 21.853], [0.781, 5.303, 22.712], [-6.22, 6.306, 22.721], [-3.217, 7.305, 22.707], [-2.218, 4.301, 22.725], [-1.22, 1.308, 22.731], [-4.219, 10.313, 22.714], [-5.218, 3.308, 22.72], [-0.217, 8.309, 22.711]]}, "structure_relaxed_in_r2scan": {"lattice_angstrom": [[4.002, 8.004, 0.0], [-8.004, 4.002, 0.0], [-4.085, -0.094, 39.327]], "species": ["Ti", "Ti", "Ti", "Ti", "Ti", "Ti", "Ti", "Ti", "B", "B", "B", "B", "B", "B", "B", "B", "B", "B", "B", "B", "B", "B", "B", "B", "Ti", "Ti", "Ti", "Ti", "Ti", "Ti", "Ti", "Ti", "P", "P", "P", "P", "P", "P", "P", "In", "In", "In", "In", "In", "P", "P", "P", "P", "P", "Ga", "Ga", "Ga", "Ga", "Ga", "P", "P", "P", "P", "P", "In", "In", "In", "In", "In", "P", "P", "P", "P", "P", "Ga", "Ga", "Ga", "Ga", "Ga", "P", "P", "P", "P", "P", "In", "In", "In", "In", "In", "P", "P", "P", "P", "P", "Ga", "Ga", "Ga", "Ga", "Ga", "P", "P", "P", "P", "P", "In", "In", "In", "In", "In", "P", "P", "P", "P", "P", "Ga", "Ga", "Ga", "Ga", "Ga", "P", "P", "P", "P", "P", "P", "P", "Ti", "Ti", "Ti", "Ti", "Ti", "Ti", "Ti", "Ti", "B", "B", "B", "B", "B", "B", "B", "B", "B", "B", "B", "B", "B", "B", "B", "B", "Ti", "Ti", "Ti", "Ti", "Ti", "Ti", "Ti", "Ti", "B", "B", "B", "B", "B", "B", "B", "B", "B", "B", "B", "B", "B", "B", "B", "B", "Ti", "Ti", "Ti", "Ti", "Ti", "Ti", "Ti", "Ti", "B", "B", "B", "B", "B", "B", "B", "B", "B", "B", "B", "B", "B", "B", "B", "B", "Ti", "Ti", "Ti", "Ti", "Ti", "Ti", "Ti", "Ti", "B", "B", "B", "B", "B", "B", "B", "B", "B", "B", "B", "B", "B", "B", "B", "B"], "cartesian_positions_angstrom": [[-1.136, 8.399, -15.733], [-5.143, 10.403, -15.738], [-2.14, 1.396, -15.736], [-4.141, 7.399, -15.725], [-0.137, 5.401, -15.731], [-6.151, 3.406, -15.724], [-7.15, 6.401, -15.721], [-3.144, 4.408, -15.72], [-3.149, 9.394, -14.866], [-8.158, 4.396, -14.875], [0.874, 7.404, -14.877], [-2.139, 6.406, -14.856], [-4.143, 2.408, -14.865], [-1.14, 3.406, -14.861], [-6.142, 8.394, -14.844], [-5.15, 5.412, -14.835], [-1.649, 9.903, -14.03], [-2.635, 2.896, -14.02], [-3.639, 5.91, -14.0], [-0.629, 6.898, -14.019], [-4.645, 8.897, -14.009], [-6.652, 4.907, -14.0], [0.359, 3.903, -13.982], [2.362, 7.899, -14.007], [-3.659, 10.89, -13.202], [-0.648, 1.9, -13.176], [0.356, 8.903, -13.194], [-2.644, 7.91, -13.128], [1.377, 5.908, -13.154], [-4.641, 3.894, -13.127], [-5.647, 6.907, -13.007], [-1.629, 4.91, -13.133], [-1.613, 9.918, -12.035], [-0.515, 6.937, -12.034], [-4.659, 8.98, -11.997], [-3.637, 5.887, -12.007], [-2.633, 2.848, -12.015], [-6.789, 4.809, -12.009], [0.332, 3.929, -11.987], [1.956, 6.555, -10.045], [-1.948, 1.361, -9.826], [-5.941, 6.484, -10.002], [-2.037, 6.636, -9.681], [-2.017, 9.426, -9.516], [0.059, 2.046, -8.408], [0.043, 5.979, -8.382], [-3.912, 2.018, -8.299], [-4.122, 10.036, -8.333], [-4.063, 6.001, -8.304], [-3.991, 4.007, -7.014], [-4.066, 8.016, -6.998], [0.052, 0.036, -7.056], [-0.024, 4.003, -7.066], [0.038, 7.981, -7.01], [-5.99, 4.002, -5.711], [1.955, 4.003, -5.699], [2.044, 8.011, -5.712], [-1.993, 4.008, -5.714], [-2.008, 8.006, -5.727], [-2.001, 10.005, -4.164], [-6.003, 6.003, -4.164], [2.001, 6.003, -4.164], [-2.001, 2.001, -4.164], [-2.001, 6.003, -4.164], [0.0, 10.005, -2.616], [-4.002, 6.003, -2.616], [-4.002, 10.005, -2.616], [0.0, 2.001, -2.616], [0.0, 6.003, -2.616], [-4.002, 4.002, -1.308], [-4.002, 8.004, -1.308], [0.0, 0.0, -1.308], [0.0, 4.002, -1.308], [0.0, 8.004, -1.308], [-6.003, 4.002, 0.0], [2.001, 4.002, 0.0], [2.001, 8.004, 0.0], [-2.001, 4.002, 0.0], [-2.001, 8.004, 0.0], [-2.001, 10.005, 1.549], [-6.003, 6.003, 1.549], [2.001, 6.003, 1.549], [-2.001, 2.001, 1.549], [-2.001, 6.003, 1.549], [0.0, 10.005, 3.098], [-4.002, 6.003, 3.098], [-4.002, 10.005, 3.098], [0.0, 2.001, 3.098], [0.0, 6.003, 3.098], [-4.002, 4.002, 4.406], [-4.002, 8.004, 4.406], [0.0, 0.0, 4.406], [0.0, 4.002, 4.406], [0.0, 8.004, 4.406], [-6.005, 4.036, 5.688], [2.01, 4.028, 5.73], [2.004, 7.948, 5.731], [-1.995, 3.946, 5.68], [-2.007, 8.016, 5.758], [-2.005, 5.917, 7.222], [-1.935, 1.951, 7.243], [-6.01, 6.025, 7.254], [-2.04, 10.095, 7.275], [2.02, 5.983, 7.363], [-3.946, 2.029, 8.763], [-0.046, 5.875, 8.851], [-4.014, 5.951, 8.821], [0.033, 1.969, 8.84], [-3.988, 10.087, 8.966], [-0.696, 7.99, 9.713], [-3.169, 7.987, 9.718], [-3.908, 3.959, 10.152], [-0.156, 3.873, 10.287], [-7.657, 4.106, 10.346], [-2.217, 4.319, 11.904], [-5.365, 3.259, 11.981], [-6.195, 6.336, 11.992], [-1.284, 1.226, 11.997], [0.91, 5.385, 12.046], [-0.226, 8.303, 12.035], [-3.248, 7.39, 12.062], [-0.223, 3.304, 13.033], [-7.242, 4.306, 13.108], [-1.233, 6.3, 13.129], [-4.248, 5.317, 13.138], [-3.242, 2.304, 13.147], [-2.222, 9.313, 13.206], [1.778, 7.31, 13.218], [-5.216, 8.328, 13.21], [-4.224, 10.316, 14.019], [-6.232, 6.316, 13.984], [-1.224, 1.3, 13.993], [-5.227, 3.315, 14.018], [0.786, 5.302, 14.025], [-2.234, 4.303, 13.998], [-0.229, 8.299, 14.04], [-3.235, 7.309, 14.058], [-0.728, 4.805, 14.84], [-3.728, 3.811, 14.851], [0.274, 1.808, 14.841], [-2.733, 10.812, 14.868], [1.277, 8.819, 14.869], [-4.73, 6.806, 14.874], [-1.726, 7.798, 14.878], [2.29, 5.818, 14.893], [-1.729, 2.809, 15.719], [-5.726, 4.808, 15.725], [-2.726, 5.798, 15.734], [1.278, 3.81, 15.728], [-0.729, 9.822, 15.739], [0.28, 6.799, 15.738], [3.278, 7.81, 15.741], [-3.725, 8.819, 15.75], [-2.725, 10.819, 16.624], [-1.724, 7.806, 16.627], [1.276, 8.814, 16.62], [2.278, 5.808, 16.633], [-4.731, 6.804, 16.621], [-3.725, 3.808, 16.615], [-0.723, 4.802, 16.608], [0.275, 1.81, 16.603], [-4.225, 10.316, 17.494], [-3.224, 7.302, 17.486], [-0.223, 8.311, 17.484], [0.774, 5.305, 17.489], [-6.231, 6.307, 17.482], [-5.226, 3.311, 17.487], [-2.223, 4.304, 17.48], [-1.222, 1.314, 17.482], [-5.226, 8.307, 18.354], [-4.227, 5.306, 18.352], [-1.22, 6.305, 18.352], [-0.221, 3.305, 18.35], [-7.226, 4.312, 18.352], [-2.223, 9.31, 18.355], [-3.228, 2.305, 18.351], [1.776, 7.31, 18.354], [-4.225, 10.314, 19.238], [-3.225, 7.304, 19.233], [-0.221, 8.308, 19.233], [0.776, 5.302, 19.236], [-6.228, 6.306, 19.231], [-5.225, 3.31, 19.236], [-2.222, 4.302, 19.231], [-1.222, 1.308, 19.232], [2.278, 5.809, 20.101], [-4.727, 6.805, 20.098], [-1.723, 7.806, 20.097], [-0.724, 4.803, 20.1], [0.276, 1.807, 20.103], [-2.724, 10.813, 20.102], [-3.724, 3.806, 20.101], [1.28, 8.814, 20.1], [1.281, 3.807, 20.982], [-5.724, 4.807, 20.983], [-2.724, 5.804, 20.978], [-1.727, 2.805, 20.982], [3.275, 7.81, 20.985], [-3.726, 8.808, 20.978], [-0.724, 9.809, 20.978], [0.279, 6.808, 20.981], [2.278, 5.808, 21.848], [-4.726, 6.804, 21.845], [-1.723, 7.807, 21.841], [-0.724, 4.799, 21.849], [0.275, 1.806, 21.854], [-2.725, 10.815, 21.85], [-3.722, 3.805, 21.85], [1.28, 8.812, 21.848], [0.778, 5.305, 22.71], [-6.225, 6.307, 22.718], [-3.224, 7.305, 22.704], [-2.224, 4.301, 22.722], [-1.228, 1.31, 22.728], [-4.225, 10.312, 22.71], [-5.224, 3.306, 22.716], [-0.222, 8.311, 22.706]]}}, {"contact_face": "(0001)", "contact_strains_percent": [4.0, -2.9], "area_angstrom2": 96.1, "formula": "B96Ga24In24P55Ti60", "electron_barrier_eV": 0.68, "hole_barrier_eV": 1.05, "interface_energy_J_per_m2": 1.78, "rough_electron_barriers_at_the_semiconductors_upper_and_lower_faces_from_the_field_in_its_middle_eV": [0.83, 0.53], "k_mesh": [4, 4, 1], "largest_force_eV_per_angstrom": 0.063, "relaxation_settled": true, "thickest_mixed_layer_angstrom": 0.0, "contact_atoms": 156, "contact_atoms_over_3.6_angstrom_from_the_semiconductors": 114, "structure_from_the_learned_potential": {"lattice_angstrom": [[4.002, 8.004, 0.0], [-8.004, 8.004, 0.0], [-0.484, -2.743, 39.229]], "species": ["Ti", "Ti", "Ti", "Ti", "Ti", "Ti", "Ti", "Ti", "Ti", "Ti", "Ti", "Ti", "B", "B", "B", "B", "B", "B", "B", "B", "B", "B", "B", "B", "B", "B", "B", "B", "B", "B", "B", "B", "B", "B", "B", "B", "Ti", "Ti", "Ti", "Ti", "Ti", "Ti", "Ti", "Ti", "Ti", "Ti", "Ti", "Ti", "P", "P", "P", "P", "P", "P", "P", "In", "In", "In", "In", "In", "In", "P", "P", "P", "P", "P", "P", "Ga", "Ga", "Ga", "Ga", "Ga", "Ga", "P", "P", "P", "P", "P", "P", "In", "In", "In", "In", "In", "In", "P", "P", "P", "P", "P", "P", "Ga", "Ga", "Ga", "Ga", "Ga", "Ga", "P", "P", "P", "P", "P", "P", "In", "In", "In", "In", "In", "In", "P", "P", "P", "P", "P", "P", "Ga", "Ga", "Ga", "Ga", "Ga", "Ga", "P", "P", "P", "P", "P", "P", "In", "In", "In", "In", "In", "In", "P", "P", "P", "P", "P", "P", "Ga", "Ga", "Ga", "Ga", "Ga", "Ga", "P", "P", "P", "P", "P", "P", "Ti", "Ti", "Ti", "Ti", "Ti", "Ti", "Ti", "Ti", "Ti", "Ti", "Ti", "Ti", "B", "B", "B", "B", "B", "B", "B", "B", "B", "B", "B", "B", "B", "B", "B", "B", "B", "B", "B", "B", "B", "B", "B", "B", "Ti", "Ti", "Ti", "Ti", "Ti", "Ti", "Ti", "Ti", "Ti", "Ti", "Ti", "Ti", "B", "B", "B", "B", "B", "B", "B", "B", "B", "B", "B", "B", "B", "B", "B", "B", "B", "B", "B", "B", "B", "B", "B", "B", "Ti", "Ti", "Ti", "Ti", "Ti", "Ti", "Ti", "Ti", "Ti", "Ti", "Ti", "Ti", "B", "B", "B", "B", "B", "B", "B", "B", "B", "B", "B", "B", "B", "B", "B", "B", "B", "B", "B", "B", "B", "B", "B", "B"], "cartesian_positions_angstrom": [[-5.176, 11.409, -16.481], [-6.512, 8.737, -16.479], [-3.844, 14.08, -16.472], [-0.182, 3.415, -16.464], [2.483, 8.743, -16.46], [-2.171, 11.397, -16.454], [-3.504, 8.726, -16.448], [1.154, 6.076, -16.451], [-4.84, 6.065, -16.447], [-3.182, 3.403, -16.435], [-0.511, 8.734, -16.429], [-1.844, 6.07, -16.427], [-3.737, 12.299, -14.91], [-0.07, 1.647, -14.906], [-6.617, 10.534, -14.906], [-3.95, 15.864, -14.891], [-5.072, 9.61, -14.889], [1.27, 4.307, -14.886], [-6.406, 6.957, -14.873], [-4.958, 7.84, -14.868], [-3.617, 10.496, -14.867], [-5.276, 13.199, -14.864], [-2.287, 13.184, -14.852], [2.601, 6.964, -14.85], [1.059, 7.851, -14.84], [-0.746, 12.283, -14.838], [-1.619, 2.538, -14.836], [-1.734, 4.296, -14.832], [0.934, 9.63, -14.809], [-1.952, 7.838, -14.811], [-0.275, 5.187, -14.81], [-2.073, 9.6, -14.798], [-0.624, 10.507, -14.794], [-3.291, 5.178, -14.797], [-3.41, 6.945, -14.794], [-0.396, 6.951, -14.788], [-5.157, 11.4, -13.422], [-6.559, 8.786, -13.392], [2.553, 8.764, -13.356], [-2.263, 11.416, -13.309], [-3.818, 14.106, -13.31], [-0.098, 3.4, -13.294], [-4.897, 6.041, -13.26], [-3.188, 3.438, -13.249], [1.216, 6.048, -13.255], [-3.577, 8.691, -13.25], [-0.465, 8.675, -13.225], [-1.841, 6.042, -13.219], [-3.955, 12.384, -11.533], [-5.564, 7.851, -11.473], [-2.049, 7.978, -11.462], [-0.843, 12.068, -11.456], [1.415, 7.94, -11.447], [-1.558, 4.044, -11.434], [1.682, 4.027, -11.367], [-2.018, 10.144, -10.05], [1.922, 10.016, -9.923], [-6.068, 9.895, -9.895], [-1.878, 13.884, -9.869], [-1.965, 6.019, -9.815], [1.922, 6.068, -9.774], [-3.997, 10.038, -8.425], [-3.964, 14.041, -8.384], [-0.062, 1.93, -8.358], [-0.065, 10.021, -8.36], [-3.948, 6.013, -8.262], [-0.027, 6.011, -8.221], [-4.0, 3.992, -7.007], [-3.975, 8.054, -7.039], [-4.01, 12.018, -7.069], [0.008, -0.019, -7.004], [-0.009, 3.959, -7.016], [-0.005, 8.048, -6.996], [-2.02, 12.006, -5.736], [-5.981, 8.012, -5.733], [-5.996, 11.996, -5.741], [2.008, 8.004, -5.716], [-2.001, 3.983, -5.713], [-2.0, 8.022, -5.709], [-2.001, 10.005, -4.164], [-6.003, 6.003, -4.164], [-6.003, 10.005, -4.164], [2.001, 6.003, -4.164], [-2.001, 2.001, -4.164], [-2.001, 6.003, -4.164], [0.0, 10.005, -2.616], [-4.002, 6.003, -2.616], [-4.002, 10.005, -2.616], [-4.002, 14.007, -2.616], [0.0, 2.001, -2.616], [0.0, 6.003, -2.616], [-4.002, 4.002, -1.308], [-4.002, 8.004, -1.308], [-4.002, 12.006, -1.308], [0.0, 0.0, -1.308], [0.0, 4.002, -1.308], [0.0, 8.004, -1.308], [-2.001, 12.006, 0.0], [-6.003, 8.004, 0.0], [-6.003, 12.006, 0.0], [2.001, 8.004, 0.0], [-2.001, 4.002, 0.0], [-2.001, 8.004, 0.0], [-2.001, 10.005, 1.549], [-6.003, 6.003, 1.549], [-6.003, 10.005, 1.549], [2.001, 6.003, 1.549], [-2.001, 2.001, 1.549], [-2.001, 6.003, 1.549], [0.0, 10.005, 3.098], [-4.002, 6.003, 3.098], [-4.002, 10.005, 3.098], [-4.002, 14.007, 3.098], [0.0, 2.001, 3.098], [0.0, 6.003, 3.098], [-4.002, 4.002, 4.406], [-4.002, 8.004, 4.406], [-4.002, 12.006, 4.406], [0.0, 0.0, 4.406], [0.0, 4.002, 4.406], [0.0, 8.004, 4.406], [-1.987, 12.006, 5.77], [-5.972, 7.897, 5.722], [-5.995, 11.904, 5.659], [1.994, 8.097, 5.659], [-2.031, 4.101, 5.722], [-2.014, 7.991, 5.77], [2.002, 5.999, 6.986], [-5.933, 9.897, 7.223], [1.925, 10.106, 7.223], [-2.004, 9.999, 7.33], [-5.846, 5.965, 7.42], [-2.162, 6.031, 7.423], [0.084, 6.002, 8.576], [-4.086, 13.986, 8.578], [-0.003, 1.991, 8.653], [0.013, 10.136, 8.903], [-4.019, 9.852, 8.904], [-4.005, 5.991, 9.28], [3.716, 7.976, 9.818], [0.288, 4.01, 9.818], [0.09, 7.987, 9.834], [-4.088, 12.001, 9.837], [-4.092, 8.134, 10.703], [0.099, 11.851, 10.704], [1.891, 7.759, 11.332], [2.111, 4.225, 11.333], [-6.704, 7.716, 11.42], [-1.294, 4.27, 11.424], [-1.556, 7.673, 11.423], [-2.445, 12.319, 11.423], [-4.289, 11.351, 13.1], [0.291, 8.642, 13.101], [-0.617, 0.618, 13.101], [0.619, 3.366, 13.103], [2.003, 5.994, 13.112], [-4.0, 5.994, 13.129], [-2.964, 13.994, 13.164], [-1.032, 5.998, 13.166], [-5.584, 8.672, 13.184], [-2.416, 3.314, 13.186], [-1.28, 11.311, 13.19], [-2.716, 8.679, 13.193], [-7.222, 9.556, 14.671], [-0.779, 2.433, 14.673], [-4.554, 14.89, 14.672], [0.556, 5.103, 14.675], [0.44, 6.884, 14.677], [1.776, 9.528, 14.678], [-4.438, 13.109, 14.676], [-5.773, 10.466, 14.679], [1.897, 7.775, 14.695], [2.108, 4.214, 14.695], [-5.55, 6.884, 14.708], [-2.449, 5.105, 14.71], [-2.567, 6.882, 14.714], [-1.43, 13.111, 14.714], [-1.229, 9.537, 14.72], [-2.768, 10.457, 14.719], [-7.098, 7.784, 14.72], [-0.903, 4.207, 14.722], [-4.222, 9.573, 14.729], [0.225, 10.421, 14.732], [-2.885, 12.218, 14.732], [-1.112, 7.775, 14.734], [-3.899, 4.219, 14.741], [-4.101, 7.77, 14.742], [2.004, 5.995, 16.3], [-0.662, 0.659, 16.304], [0.668, 3.328, 16.305], [-2.999, 14.0, 16.314], [-0.996, 5.994, 16.317], [0.34, 8.656, 16.319], [-4.335, 11.338, 16.317], [-5.666, 8.669, 16.318], [-2.331, 3.32, 16.322], [-3.998, 5.995, 16.328], [-2.665, 8.663, 16.331], [-1.328, 11.331, 16.331], [1.778, 9.548, 17.93], [3.444, 6.883, 17.924], [-2.891, 12.219, 17.934], [-1.222, 9.549, 17.938], [0.444, 6.88, 17.93], [2.109, 4.216, 17.926], [-4.225, 9.552, 17.933], [-2.556, 6.881, 17.938], [-0.89, 4.214, 17.934], [0.776, 1.547, 17.924], [-5.559, 6.883, 17.932], [-3.89, 4.213, 17.941], [1.899, 7.774, 17.928], [-4.44, 13.114, 17.926], [-2.771, 10.445, 17.936], [-1.102, 7.774, 17.939], [0.564, 5.108, 17.927], [-5.774, 10.447, 17.926], [-4.105, 7.777, 17.939], [-2.436, 5.106, 17.937], [-0.77, 2.439, 17.927], [-7.107, 7.777, 17.928], [-1.436, 13.113, 17.936], [0.232, 10.442, 17.939], [0.339, 8.662, 19.55], [2.003, 5.996, 19.54], [-4.331, 11.333, 19.539], [-2.66, 8.662, 19.548], [-0.995, 5.994, 19.551], [0.67, 3.329, 19.541], [-5.665, 8.664, 19.539], [-3.994, 5.993, 19.55], [-2.328, 3.326, 19.551], [3.338, 8.665, 19.541], [-2.997, 14.0, 19.539], [-1.326, 11.33, 19.548], [1.777, 9.552, 21.162], [3.445, 6.885, 21.146], [-2.888, 12.217, 21.149], [-1.22, 9.549, 21.162], [0.443, 6.883, 21.163], [2.111, 4.216, 21.15], [-4.221, 9.55, 21.146], [-2.554, 6.878, 21.165], [-0.89, 4.214, 21.166], [0.778, 1.549, 21.146], [-5.555, 6.881, 21.148], [-3.888, 4.211, 21.166], [1.897, 7.778, 21.158], [-4.439, 13.114, 21.145], [-2.767, 10.443, 21.155], [-1.1, 7.774, 21.167], [0.563, 5.109, 21.158], [-5.772, 10.447, 21.147], [-4.101, 7.774, 21.154], [-2.434, 5.105, 21.167], [-0.77, 2.443, 21.16], [-7.106, 7.778, 21.144], [-1.433, 13.11, 21.154], [0.234, 10.443, 21.167]]}, "structure_relaxed_in_r2scan": {"lattice_angstrom": [[4.002, 8.004, 0.0], [-8.004, 8.004, 0.0], [-0.488, -2.745, 39.221]], "species": ["Ti", "Ti", "Ti", "Ti", "Ti", "Ti", "Ti", "Ti", "Ti", "Ti", "Ti", "Ti", "B", "B", "B", "B", "B", "B", "B", "B", "B", "B", "B", "B", "B", "B", "B", "B", "B", "B", "B", "B", "B", "B", "B", "B", "Ti", "Ti", "Ti", "Ti", "Ti", "Ti", "Ti", "Ti", "Ti", "Ti", "Ti", "Ti", "P", "P", "P", "P", "P", "P", "P", "In", "In", "In", "In", "In", "In", "P", "P", "P", "P", "P", "P", "Ga", "Ga", "Ga", "Ga", "Ga", "Ga", "P", "P", "P", "P", "P", "P", "In", "In", "In", "In", "In", "In", "P", "P", "P", "P", "P", "P", "Ga", "Ga", "Ga", "Ga", "Ga", "Ga", "P", "P", "P", "P", "P", "P", "In", "In", "In", "In", "In", "In", "P", "P", "P", "P", "P", "P", "Ga", "Ga", "Ga", "Ga", "Ga", "Ga", "P", "P", "P", "P", "P", "P", "In", "In", "In", "In", "In", "In", "P", "P", "P", "P", "P", "P", "Ga", "Ga", "Ga", "Ga", "Ga", "Ga", "P", "P", "P", "P", "P", "P", "Ti", "Ti", "Ti", "Ti", "Ti", "Ti", "Ti", "Ti", "Ti", "Ti", "Ti", "Ti", "B", "B", "B", "B", "B", "B", "B", "B", "B", "B", "B", "B", "B", "B", "B", "B", "B", "B", "B", "B", "B", "B", "B", "B", "Ti", "Ti", "Ti", "Ti", "Ti", "Ti", "Ti", "Ti", "Ti", "Ti", "Ti", "Ti", "B", "B", "B", "B", "B", "B", "B", "B", "B", "B", "B", "B", "B", "B", "B", "B", "B", "B", "B", "B", "B", "B", "B", "B", "Ti", "Ti", "Ti", "Ti", "Ti", "Ti", "Ti", "Ti", "Ti", "Ti", "Ti", "Ti", "B", "B", "B", "B", "B", "B", "B", "B", "B", "B", "B", "B", "B", "B", "B", "B", "B", "B", "B", "B", "B", "B", "B", "B"], "cartesian_positions_angstrom": [[-5.174, 11.408, -16.475], [-6.513, 8.738, -16.472], [-3.845, 14.08, -16.459], [-0.18, 3.412, -16.457], [2.485, 8.744, -16.448], [-2.172, 11.398, -16.443], [-3.503, 8.726, -16.44], [1.157, 6.078, -16.44], [-4.843, 6.065, -16.434], [-3.18, 3.404, -16.426], [-0.514, 8.735, -16.419], [-1.841, 6.07, -16.42], [-3.737, 12.295, -14.883], [-0.071, 1.643, -14.887], [-6.619, 10.532, -14.893], [-3.952, 15.865, -14.859], [-5.074, 9.612, -14.876], [1.271, 4.299, -14.87], [-6.408, 6.958, -14.85], [-4.957, 7.845, -14.851], [-3.617, 10.5, -14.859], [-5.278, 13.2, -14.852], [-2.282, 13.179, -14.831], [2.599, 6.962, -14.832], [1.058, 7.855, -14.822], [-0.744, 12.279, -14.82], [-1.613, 2.535, -14.823], [-1.734, 4.29, -14.819], [0.932, 9.628, -14.797], [-1.951, 7.843, -14.801], [-0.277, 5.186, -14.797], [-2.075, 9.602, -14.793], [-0.62, 10.508, -14.78], [-3.29, 5.18, -14.787], [-3.41, 6.945, -14.784], [-0.396, 6.949, -14.782], [-5.165, 11.39, -13.411], [-6.548, 8.791, -13.38], [2.537, 8.766, -13.338], [-2.252, 11.401, -13.295], [-3.82, 14.093, -13.294], [-0.094, 3.388, -13.278], [-4.899, 6.045, -13.242], [-3.173, 3.437, -13.228], [1.206, 6.06, -13.241], [-3.568, 8.708, -13.244], [-0.492, 8.68, -13.217], [-1.841, 6.049, -13.228], [-4.003, 12.366, -11.516], [-5.603, 7.817, -11.465], [-2.078, 7.956, -11.454], [-0.797, 12.065, -11.455], [1.357, 7.95, -11.443], [-1.535, 4.062, -11.436], [1.661, 4.0, -11.339], [-2.03, 10.143, -10.094], [1.956, 10.008, -9.959], [-6.087, 9.851, -9.914], [-1.886, 13.862, -9.876], [-1.961, 6.015, -9.828], [1.927, 6.073, -9.808], [-4.003, 10.032, -8.443], [-3.971, 14.039, -8.382], [-0.06, 1.935, -8.348], [-0.057, 10.019, -8.392], [-3.949, 6.0, -8.267], [-0.015, 6.008, -8.227], [-4.0, 3.977, -7.018], [-3.973, 8.046, -7.05], [-4.018, 12.012, -7.08], [0.009, -0.024, -7.002], [-0.007, 3.959, -7.016], [-0.001, 8.052, -7.012], [-2.022, 12.005, -5.738], [-5.978, 8.013, -5.728], [-5.997, 11.998, -5.734], [2.004, 8.005, -5.712], [-2.004, 3.986, -5.71], [-1.997, 8.022, -5.712], [-2.001, 10.005, -4.164], [-6.003, 6.003, -4.164], [-6.003, 10.005, -4.164], [2.001, 6.003, -4.164], [-2.001, 2.001, -4.164], [-2.001, 6.003, -4.164], [0.0, 10.005, -2.616], [-4.002, 6.003, -2.616], [-4.002, 10.005, -2.616], [-4.002, 14.007, -2.616], [0.0, 2.001, -2.616], [0.0, 6.003, -2.616], [-4.002, 4.002, -1.308], [-4.002, 8.004, -1.308], [-4.002, 12.006, -1.308], [0.0, 0.0, -1.308], [0.0, 4.002, -1.308], [0.0, 8.004, -1.308], [-2.001, 12.006, 0.0], [-6.003, 8.004, 0.0], [-6.003, 12.006, 0.0], [2.001, 8.004, 0.0], [-2.001, 4.002, 0.0], [-2.001, 8.004, 0.0], [-2.001, 10.005, 1.549], [-6.003, 6.003, 1.549], [-6.003, 10.005, 1.549], [2.001, 6.003, 1.549], [-2.001, 2.001, 1.549], [-2.001, 6.003, 1.549], [0.0, 10.005, 3.098], [-4.002, 6.003, 3.098], [-4.002, 10.005, 3.098], [-4.002, 14.007, 3.098], [0.0, 2.001, 3.098], [0.0, 6.003, 3.098], [-4.002, 4.002, 4.406], [-4.002, 8.004, 4.406], [-4.002, 12.006, 4.406], [0.0, 0.0, 4.406], [0.0, 4.002, 4.406], [0.0, 8.004, 4.406], [-1.987, 12.021, 5.759], [-5.973, 7.896, 5.715], [-5.997, 11.904, 5.65], [1.995, 8.099, 5.65], [-2.03, 4.104, 5.716], [-2.015, 7.986, 5.759], [2.002, 5.999, 6.974], [-5.928, 9.897, 7.216], [1.927, 10.106, 7.216], [-2.001, 10.003, 7.311], [-5.836, 5.971, 7.434], [-2.166, 6.03, 7.432], [0.089, 5.994, 8.558], [-4.089, 14.004, 8.559], [0.0, 1.995, 8.637], [0.013, 10.114, 8.88], [-4.013, 9.885, 8.88], [-3.998, 5.997, 9.291], [3.711, 7.98, 9.813], [0.295, 4.014, 9.812], [0.107, 7.969, 9.824], [-4.104, 12.028, 9.826], [-4.098, 8.196, 10.705], [0.102, 11.799, 10.705], [1.896, 7.786, 11.336], [2.109, 4.202, 11.336], [-6.701, 7.723, 11.415], [-1.298, 4.269, 11.415], [-1.548, 7.688, 11.418], [-2.446, 12.309, 11.418], [-4.285, 11.356, 13.117], [0.29, 8.636, 13.118], [-0.614, 0.603, 13.12], [0.619, 3.382, 13.121], [2.004, 5.995, 13.132], [-3.998, 5.994, 13.15], [-2.96, 13.994, 13.177], [-1.036, 5.999, 13.178], [-5.602, 8.683, 13.188], [-2.396, 3.306, 13.188], [-1.287, 11.314, 13.193], [-2.708, 8.677, 13.194], [-7.224, 9.558, 14.677], [-0.774, 2.431, 14.677], [-4.553, 14.886, 14.684], [0.557, 5.106, 14.683], [0.443, 6.881, 14.686], [1.774, 9.524, 14.68], [-4.439, 13.111, 14.684], [-5.77, 10.469, 14.68], [1.902, 7.776, 14.697], [2.106, 4.212, 14.697], [-5.554, 6.885, 14.716], [-2.444, 5.103, 14.716], [-2.565, 6.88, 14.72], [-1.431, 13.112, 14.719], [-1.229, 9.537, 14.717], [-2.767, 10.455, 14.717], [-7.093, 7.786, 14.719], [-0.905, 4.203, 14.719], [-4.221, 9.568, 14.727], [0.225, 10.424, 14.727], [-2.886, 12.216, 14.731], [-1.11, 7.777, 14.732], [-3.896, 4.212, 14.73], [-4.102, 7.777, 14.73], [2.004, 5.995, 16.31], [-0.663, 0.659, 16.308], [0.668, 3.326, 16.308], [-2.996, 14.0, 16.322], [-1.0, 5.993, 16.323], [0.339, 8.658, 16.322], [-4.334, 11.334, 16.32], [-5.667, 8.672, 16.323], [-2.331, 3.317, 16.324], [-3.998, 5.994, 16.331], [-2.665, 8.667, 16.334], [-1.33, 11.325, 16.334], [1.777, 9.547, 17.936], [3.443, 6.882, 17.931], [-2.892, 12.217, 17.934], [-1.223, 9.547, 17.943], [0.443, 6.879, 17.935], [2.108, 4.213, 17.929], [-4.227, 9.551, 17.938], [-2.558, 6.879, 17.941], [-0.892, 4.21, 17.934], [0.775, 1.546, 17.932], [-5.56, 6.882, 17.937], [-3.892, 4.211, 17.938], [1.899, 7.776, 17.929], [-4.44, 13.114, 17.932], [-2.77, 10.445, 17.942], [-1.102, 7.775, 17.938], [0.565, 5.108, 17.932], [-5.773, 10.446, 17.934], [-4.104, 7.776, 17.936], [-2.436, 5.106, 17.94], [-0.769, 2.439, 17.933], [-7.106, 7.778, 17.931], [-1.436, 13.113, 17.94], [0.233, 10.441, 17.942], [0.337, 8.66, 19.552], [2.001, 5.996, 19.544], [-4.332, 11.332, 19.544], [-2.662, 8.661, 19.553], [-0.998, 5.994, 19.551], [0.668, 3.328, 19.544], [-5.665, 8.664, 19.544], [-3.996, 5.992, 19.552], [-2.33, 3.325, 19.553], [3.337, 8.664, 19.544], [-2.998, 13.998, 19.542], [-1.328, 11.328, 19.553], [1.774, 9.549, 21.168], [3.44, 6.883, 21.151], [-2.891, 12.215, 21.155], [-1.223, 9.547, 21.168], [0.44, 6.88, 21.168], [2.108, 4.214, 21.157], [-4.224, 9.55, 21.154], [-2.556, 6.876, 21.168], [-0.894, 4.213, 21.169], [0.775, 1.547, 21.153], [-5.558, 6.879, 21.152], [-3.89, 4.209, 21.168], [1.895, 7.777, 21.161], [-4.44, 13.113, 21.153], [-2.767, 10.443, 21.161], [-1.1, 7.773, 21.169], [0.563, 5.109, 21.164], [-5.772, 10.447, 21.155], [-4.101, 7.774, 21.156], [-2.434, 5.106, 21.172], [-0.771, 2.443, 21.165], [-7.108, 7.777, 21.149], [-1.434, 13.11, 21.16], [0.234, 10.442, 21.171]]}}, {"contact_face": "(10-10)", "contact_strains_percent": [2.8, -4.1], "area_angstrom2": 96.1, "formula": "B100Ga24In24P56Ti60", "electron_barrier_eV": 0.74, "hole_barrier_eV": 1.0, "interface_energy_J_per_m2": 1.79, "rough_electron_barriers_at_the_semiconductors_upper_and_lower_faces_from_the_field_in_its_middle_eV": [0.62, 0.85], "k_mesh": [4, 4, 1], "largest_force_eV_per_angstrom": 0.071, "relaxation_settled": true, "thickest_mixed_layer_angstrom": 0.0, "contact_atoms": 160, "contact_atoms_over_3.6_angstrom_from_the_semiconductors": 100, "structure_from_the_learned_potential": {"lattice_angstrom": [[4.002, 8.004, 0.0], [-8.004, 8.004, 0.0], [0.554, 4.23, 38.879]], "species": ["Ti", "Ti", "Ti", "Ti", "Ti", "Ti", "Ti", "Ti", "Ti", "Ti", "B", "B", "B", "B", "B", "B", "B", "B", "B", "B", "B", "B", "B", "B", "B", "B", "B", "B", "B", "B", "Ti", "Ti", "Ti", "Ti", "Ti", "Ti", "Ti", "Ti", "Ti", "Ti", "P", "P", "P", "P", "P", "P", "P", "In", "In", "In", "In", "In", "In", "P", "P", "P", "P", "P", "P", "Ga", "Ga", "Ga", "Ga", "Ga", "Ga", "P", "P", "P", "P", "P", "P", "In", "In", "In", "In", "In", "In", "P", "P", "P", "P", "P", "P", "Ga", "Ga", "Ga", "Ga", "Ga", "Ga", "P", "P", "P", "P", "P", "P", "In", "In", "In", "In", "In", "In", "P", "P", "P", "P", "P", "P", "Ga", "Ga", "Ga", "Ga", "Ga", "Ga", "P", "P", "P", "P", "P", "P", "In", "In", "In", "In", "In", "In", "P", "P", "P", "P", "P", "P", "Ga", "Ga", "Ga", "Ga", "Ga", "Ga", "P", "P", "P", "P", "P", "P", "P", "Ti", "Ti", "Ti", "Ti", "Ti", "Ti", "Ti", "Ti", "Ti", "Ti", "B", "B", "B", "B", "B", "B", "B", "B", "B", "B", "B", "B", "B", "B", "B", "B", "B", "B", "B", "B", "Ti", "Ti", "Ti", "Ti", "Ti", "Ti", "Ti", "Ti", "Ti", "Ti", "B", "B", "B", "B", "B", "B", "B", "B", "B", "B", "B", "B", "B", "B", "B", "B", "B", "B", "B", "B", "Ti", "Ti", "Ti", "Ti", "Ti", "Ti", "Ti", "Ti", "Ti", "Ti", "B", "B", "B", "B", "B", "B", "B", "B", "B", "B", "B", "B", "B", "B", "B", "B", "B", "B", "B", "B", "Ti", "Ti", "Ti", "Ti", "Ti", "Ti", "Ti", "Ti", "Ti", "Ti", "B", "B", "B", "B", "B", "B", "B", "B", "B", "B", "B", "B", "B", "B", "B", "B", "B", "B", "B", "B"], "cartesian_positions_angstrom": [[-5.944, 11.931, -15.477], [-5.14, 8.723, -15.474], [1.257, 7.133, -15.468], [-2.347, 9.529, -15.464], [-1.535, 6.327, -15.461], [-3.942, 15.933, -15.465], [-3.153, 12.728, -15.46], [-0.729, 3.129, -15.454], [-4.336, 5.521, -15.446], [0.455, 10.335, -15.444], [-6.933, 9.93, -14.602], [-4.957, 13.927, -14.602], [-4.154, 10.731, -14.598], [0.269, 5.123, -14.593], [-3.328, 7.52, -14.588], [-6.142, 6.711, -14.586], [-0.554, 8.333, -14.584], [2.26, 9.141, -14.576], [-1.344, 11.532, -14.561], [-2.537, 4.323, -14.558], [-3.554, 14.324, -13.738], [1.654, 5.537, -13.74], [-5.538, 10.313, -13.74], [-0.326, 1.528, -13.726], [-2.758, 11.134, -13.719], [-4.734, 7.108, -13.716], [0.852, 8.745, -13.71], [-1.124, 4.72, -13.71], [-1.942, 7.929, -13.698], [0.061, 11.929, -13.676], [-3.748, 9.136, -12.94], [-0.134, 6.721, -12.927], [-6.523, 8.314, -12.921], [2.636, 7.524, -12.894], [-0.967, 9.928, -12.868], [-2.918, 5.933, -12.861], [-4.622, 12.325, -12.871], [0.742, 3.528, -12.864], [-1.764, 13.132, -12.791], [-2.11, 2.726, -12.783], [-3.652, 14.341, -11.752], [-0.213, 1.506, -11.733], [-4.646, 7.257, -11.698], [-2.882, 11.081, -11.692], [0.755, 8.625, -11.69], [-1.009, 4.784, -11.682], [0.058, 11.934, -11.665], [1.991, 5.676, -10.17], [-6.004, 10.554, -10.115], [-1.97, 6.539, -9.799], [-2.002, 9.397, -9.785], [-2.052, 2.345, -9.772], [-1.938, 13.621, -9.748], [-4.087, 9.998, -8.42], [0.094, 6.014, -8.39], [-4.079, 13.968, -8.375], [0.075, 2.061, -8.369], [-0.054, 10.037, -8.268], [-3.933, 5.968, -8.268], [-4.0, 4.003, -6.933], [-4.063, 8.025, -7.028], [-4.023, 11.983, -7.045], [0.008, 0.007, -7.087], [0.024, 4.031, -7.031], [0.065, 7.992, -7.017], [-2.03, 12.006, -5.713], [-6.031, 8.0, -5.724], [-5.998, 12.005, -5.712], [2.041, 8.008, -5.723], [-1.97, 4.002, -5.708], [-2.0, 8.005, -5.753], [-2.001, 10.005, -4.164], [-6.003, 6.003, -4.164], [-6.003, 10.005, -4.164], [2.001, 6.003, -4.164], [-2.001, 2.001, -4.164], [-2.001, 6.003, -4.164], [0.0, 10.005, -2.616], [-4.002, 6.003, -2.616], [-4.002, 10.005, -2.616], [-4.002, 14.007, -2.616], [0.0, 2.001, -2.616], [0.0, 6.003, -2.616], [-4.002, 4.002, -1.308], [-4.002, 8.004, -1.308], [-4.002, 12.006, -1.308], [0.0, 0.0, -1.308], [0.0, 4.002, -1.308], [0.0, 8.004, -1.308], [-2.001, 12.006, 0.0], [-6.003, 8.004, 0.0], [-6.003, 12.006, 0.0], [2.001, 8.004, 0.0], [-2.001, 4.002, 0.0], [-2.001, 8.004, 0.0], [-2.001, 10.005, 1.549], [-6.003, 6.003, 1.549], [-6.003, 10.005, 1.549], [2.001, 6.003, 1.549], [-2.001, 2.001, 1.549], [-2.001, 6.003, 1.549], [0.0, 10.005, 3.098], [-4.002, 6.003, 3.098], [-4.002, 10.005, 3.098], [-4.002, 14.007, 3.098], [0.0, 2.001, 3.098], [0.0, 6.003, 3.098], [-4.002, 4.002, 4.406], [-4.002, 8.004, 4.406], [-4.002, 12.006, 4.406], [0.0, 0.0, 4.406], [0.0, 4.002, 4.406], [0.0, 8.004, 4.406], [-2.004, 12.071, 5.713], [-6.011, 7.966, 5.742], [-6.001, 12.02, 5.738], [2.007, 8.009, 5.714], [-1.996, 3.963, 5.698], [-2.002, 7.965, 5.714], [-1.99, 10.03, 7.149], [-6.113, 9.987, 7.238], [-1.978, 5.938, 7.243], [1.987, 9.995, 7.279], [2.054, 6.039, 7.282], [-6.001, 6.004, 7.379], [-4.014, 9.968, 8.682], [-0.063, 10.096, 8.774], [0.025, 5.965, 8.805], [-3.924, 5.845, 8.886], [-0.05, 1.946, 8.889], [-4.013, 14.098, 8.977], [-3.683, 7.97, 9.888], [-0.197, 8.061, 9.97], [-4.185, 11.918, 9.983], [0.167, 3.964, 10.192], [-3.874, 3.867, 10.47], [-0.03, 0.1, 10.518], [-2.011, 8.511, 11.611], [-5.73, 10.948, 11.696], [-2.58, 11.916, 11.711], [-5.081, 7.611, 11.734], [-1.327, 5.333, 11.767], [1.036, 9.348, 11.763], [1.741, 6.199, 11.773], [-0.18, 7.345, 12.864], [-0.939, 10.548, 12.891], [-3.793, 9.75, 12.904], [0.586, 4.182, 12.916], [-2.236, 3.377, 12.918], [-6.672, 8.955, 12.947], [-4.575, 12.949, 12.972], [-3.036, 6.568, 12.974], [2.716, 8.142, 12.988], [-1.789, 13.752, 13.05], [-0.402, 2.184, 13.765], [-5.599, 10.964, 13.764], [0.84, 9.329, 13.764], [1.628, 6.159, 13.773], [-2.779, 11.733, 13.775], [-4.814, 7.78, 13.779], [-1.209, 5.358, 13.779], [-1.988, 8.552, 13.788], [-3.997, 4.558, 13.8], [-3.579, 14.93, 13.816], [-0.58, 8.943, 14.618], [-4.19, 11.34, 14.63], [-3.397, 8.17, 14.632], [0.997, 2.57, 14.634], [0.208, 5.764, 14.632], [2.222, 9.766, 14.648], [-1.378, 12.132, 14.654], [-2.604, 4.949, 14.658], [-6.202, 7.364, 14.671], [3.025, 6.544, 14.674], [-2.384, 10.147, 15.505], [-5.205, 9.362, 15.509], [-1.6, 6.961, 15.51], [2.017, 4.553, 15.514], [1.226, 7.76, 15.516], [0.414, 10.95, 15.523], [-0.795, 3.759, 15.524], [-4.397, 6.155, 15.538], [-3.182, 13.346, 15.54], [0.013, 0.562, 15.544], [-1.387, 12.14, 16.416], [-0.584, 8.952, 16.394], [0.211, 5.758, 16.395], [3.014, 6.552, 16.422], [-4.189, 11.347, 16.4], [-3.396, 8.161, 16.402], [-2.59, 4.952, 16.414], [2.212, 9.762, 16.41], [1.01, 2.563, 16.405], [-6.192, 7.362, 16.423], [-2.79, 11.745, 17.286], [-1.989, 8.556, 17.275], [-1.188, 5.358, 17.284], [1.61, 6.154, 17.286], [-5.591, 10.956, 17.282], [-4.791, 7.761, 17.29], [-3.99, 4.548, 17.29], [0.812, 9.355, 17.284], [-0.39, 2.161, 17.288], [-3.59, 14.958, 17.296], [-3.79, 9.755, 18.149], [-2.992, 6.557, 18.149], [-2.188, 3.356, 18.155], [0.614, 4.157, 18.151], [-6.593, 8.959, 18.152], [-1.788, 13.756, 18.152], [-0.987, 10.553, 18.151], [-0.188, 7.358, 18.146], [2.615, 8.158, 18.153], [-4.589, 12.954, 18.15], [-2.789, 11.75, 19.031], [-1.989, 8.554, 19.028], [-1.189, 5.357, 19.029], [1.611, 6.154, 19.029], [-5.59, 10.955, 19.028], [-4.79, 7.757, 19.034], [-3.99, 4.552, 19.033], [0.812, 9.355, 19.029], [-0.388, 2.156, 19.031], [-3.589, 14.958, 19.034], [-4.189, 11.351, 19.912], [-3.389, 8.156, 19.916], [-2.589, 4.958, 19.913], [0.21, 5.756, 19.911], [1.014, 2.553, 19.91], [-6.19, 7.356, 19.914], [-1.389, 12.154, 19.912], [-0.59, 8.954, 19.911], [2.212, 9.758, 19.909], [3.013, 6.553, 19.909], [-5.189, 9.355, 20.788], [-4.391, 6.157, 20.79], [0.414, 10.959, 20.788], [-0.788, 3.758, 20.788], [0.013, 0.553, 20.784], [-3.188, 13.356, 20.787], [-2.386, 10.154, 20.79], [-1.59, 6.958, 20.789], [1.214, 7.757, 20.783], [2.015, 4.552, 20.786], [-4.188, 11.348, 21.656], [-3.388, 8.155, 21.667], [-2.59, 4.961, 21.659], [0.21, 5.757, 21.655], [1.015, 2.549, 21.654], [-6.188, 7.358, 21.658], [-1.388, 12.155, 21.655], [-0.59, 8.951, 21.658], [2.212, 9.757, 21.649], [3.014, 6.553, 21.648], [-5.587, 10.945, 22.537], [-4.792, 7.759, 22.551], [-3.99, 4.56, 22.534], [-1.19, 5.364, 22.543], [-0.388, 2.153, 22.523], [-3.589, 14.962, 22.524], [-2.787, 11.748, 22.532], [-1.986, 8.551, 22.553], [0.812, 9.353, 22.526], [1.613, 6.155, 22.523]]}, "structure_relaxed_in_r2scan": {"lattice_angstrom": [[4.002, 8.004, 0.0], [-8.004, 8.004, 0.0], [0.55, 4.228, 38.851]], "species": ["Ti", "Ti", "Ti", "Ti", "Ti", "Ti", "Ti", "Ti", "Ti", "Ti", "B", "B", "B", "B", "B", "B", "B", "B", "B", "B", "B", "B", "B", "B", "B", "B", "B", "B", "B", "B", "Ti", "Ti", "Ti", "Ti", "Ti", "Ti", "Ti", "Ti", "Ti", "Ti", "P", "P", "P", "P", "P", "P", "P", "In", "In", "In", "In", "In", "In", "P", "P", "P", "P", "P", "P", "Ga", "Ga", "Ga", "Ga", "Ga", "Ga", "P", "P", "P", "P", "P", "P", "In", "In", "In", "In", "In", "In", "P", "P", "P", "P", "P", "P", "Ga", "Ga", "Ga", "Ga", "Ga", "Ga", "P", "P", "P", "P", "P", "P", "In", "In", "In", "In", "In", "In", "P", "P", "P", "P", "P", "P", "Ga", "Ga", "Ga", "Ga", "Ga", "Ga", "P", "P", "P", "P", "P", "P", "In", "In", "In", "In", "In", "In", "P", "P", "P", "P", "P", "P", "Ga", "Ga", "Ga", "Ga", "Ga", "Ga", "P", "P", "P", "P", "P", "P", "P", "Ti", "Ti", "Ti", "Ti", "Ti", "Ti", "Ti", "Ti", "Ti", "Ti", "B", "B", "B", "B", "B", "B", "B", "B", "B", "B", "B", "B", "B", "B", "B", "B", "B", "B", "B", "B", "Ti", "Ti", "Ti", "Ti", "Ti", "Ti", "Ti", "Ti", "Ti", "Ti", "B", "B", "B", "B", "B", "B", "B", "B", "B", "B", "B", "B", "B", "B", "B", "B", "B", "B", "B", "B", "Ti", "Ti", "Ti", "Ti", "Ti", "Ti", "Ti", "Ti", "Ti", "Ti", "B", "B", "B", "B", "B", "B", "B", "B", "B", "B", "B", "B", "B", "B", "B", "B", "B", "B", "B", "B", "Ti", "Ti", "Ti", "Ti", "Ti", "Ti", "Ti", "Ti", "Ti", "Ti", "B", "B", "B", "B", "B", "B", "B", "B", "B", "B", "B", "B", "B", "B", "B", "B", "B", "B", "B", "B"], "cartesian_positions_angstrom": [[-5.949, 11.937, -15.475], [-5.142, 8.723, -15.473], [1.249, 7.146, -15.473], [-2.347, 9.538, -15.458], [-1.545, 6.33, -15.455], [-3.948, 15.938, -15.449], [-3.16, 12.739, -15.446], [-0.734, 3.131, -15.445], [-4.344, 5.528, -15.435], [0.451, 10.341, -15.431], [-6.934, 9.934, -14.6], [-4.964, 13.939, -14.6], [-4.159, 10.731, -14.59], [0.265, 5.138, -14.588], [-3.337, 7.531, -14.584], [-6.145, 6.721, -14.576], [-0.555, 8.337, -14.583], [2.254, 9.148, -14.57], [-1.354, 11.542, -14.553], [-2.539, 4.329, -14.55], [-3.565, 14.331, -13.723], [1.651, 5.553, -13.724], [-5.544, 10.315, -13.724], [-0.327, 1.538, -13.715], [-2.768, 11.138, -13.7], [-4.736, 7.112, -13.702], [0.844, 8.754, -13.699], [-1.124, 4.73, -13.694], [-1.946, 7.934, -13.692], [0.055, 11.937, -13.665], [-3.759, 9.135, -12.937], [-0.132, 6.731, -12.93], [-6.534, 8.322, -12.92], [2.636, 7.541, -12.909], [-0.965, 9.939, -12.869], [-2.929, 5.932, -12.861], [-4.616, 12.332, -12.89], [0.723, 3.54, -12.889], [-1.788, 13.142, -12.758], [-2.104, 2.727, -12.753], [-3.672, 14.341, -11.749], [-0.207, 1.537, -11.733], [-4.643, 7.246, -11.687], [-2.898, 11.066, -11.681], [0.744, 8.635, -11.685], [-1.002, 4.809, -11.674], [0.054, 11.942, -11.656], [2.002, 5.584, -10.137], [-6.004, 10.568, -10.087], [-2.023, 6.568, -9.794], [-1.975, 9.374, -9.751], [-2.049, 2.409, -9.797], [-1.91, 13.516, -9.779], [-4.079, 10.008, -8.409], [0.074, 5.993, -8.407], [-4.038, 13.963, -8.39], [0.057, 2.05, -8.372], [-0.024, 10.048, -8.258], [-3.954, 5.951, -8.245], [-3.996, 3.997, -6.922], [-4.069, 8.022, -7.037], [-4.021, 11.993, -7.045], [0.01, -0.004, -7.099], [0.022, 4.019, -7.035], [0.072, 7.982, -7.038], [-2.032, 12.004, -5.7], [-6.034, 8.001, -5.717], [-6.0, 12.006, -5.705], [2.043, 8.005, -5.722], [-1.966, 4.002, -5.694], [-1.998, 8.004, -5.758], [-2.001, 10.005, -4.164], [-6.003, 6.003, -4.164], [-6.003, 10.005, -4.164], [2.001, 6.003, -4.164], [-2.001, 2.001, -4.164], [-2.001, 6.003, -4.164], [0.0, 10.005, -2.616], [-4.002, 6.003, -2.616], [-4.002, 10.005, -2.616], [-4.002, 14.007, -2.616], [0.0, 2.001, -2.616], [0.0, 6.003, -2.616], [-4.002, 4.002, -1.308], [-4.002, 8.004, -1.308], [-4.002, 12.006, -1.308], [0.0, 0.0, -1.308], [0.0, 4.002, -1.308], [0.0, 8.004, -1.308], [-2.001, 12.006, 0.0], [-6.003, 8.004, 0.0], [-6.003, 12.006, 0.0], [2.001, 8.004, 0.0], [-2.001, 4.002, 0.0], [-2.001, 8.004, 0.0], [-2.001, 10.005, 1.549], [-6.003, 6.003, 1.549], [-6.003, 10.005, 1.549], [2.001, 6.003, 1.549], [-2.001, 2.001, 1.549], [-2.001, 6.003, 1.549], [0.0, 10.005, 3.098], [-4.002, 6.003, 3.098], [-4.002, 10.005, 3.098], [-4.002, 14.007, 3.098], [0.0, 2.001, 3.098], [0.0, 6.003, 3.098], [-4.002, 4.002, 4.406], [-4.002, 8.004, 4.406], [-4.002, 12.006, 4.406], [0.0, 0.0, 4.406], [0.0, 4.002, 4.406], [0.0, 8.004, 4.406], [-1.999, 12.056, 5.723], [-6.008, 7.968, 5.744], [-5.991, 12.006, 5.726], [2.011, 8.02, 5.707], [-2.003, 3.944, 5.702], [-2.002, 7.986, 5.708], [-1.976, 10.027, 7.197], [-6.102, 9.984, 7.261], [-1.985, 5.944, 7.215], [1.985, 9.978, 7.32], [2.104, 6.033, 7.25], [-5.983, 5.997, 7.388], [-4.009, 9.985, 8.721], [-0.056, 9.962, 8.844], [0.053, 5.948, 8.72], [-3.896, 5.849, 8.893], [-0.036, 1.997, 8.928], [-4.001, 14.113, 8.977], [-3.695, 7.968, 9.919], [-0.185, 7.888, 10.069], [-4.205, 11.958, 10.025], [0.21, 4.051, 10.168], [-3.574, 3.836, 10.385], [-0.04, 0.121, 10.507], [-2.034, 8.546, 11.687], [-5.724, 10.908, 11.726], [-2.594, 11.938, 11.739], [-5.08, 7.564, 11.744], [-1.368, 5.345, 11.751], [0.969, 9.401, 11.807], [1.744, 6.191, 11.763], [-0.181, 7.369, 12.835], [-0.973, 10.528, 12.93], [-3.815, 9.761, 12.94], [0.578, 4.182, 12.886], [-2.248, 3.39, 12.938], [-6.672, 8.954, 12.957], [-4.581, 12.954, 12.973], [-3.041, 6.583, 12.996], [2.697, 8.158, 12.969], [-1.804, 13.756, 13.079], [-0.412, 2.19, 13.766], [-5.615, 10.973, 13.762], [0.831, 9.349, 13.782], [1.617, 6.171, 13.761], [-2.786, 11.737, 13.77], [-4.829, 7.793, 13.771], [-1.216, 5.373, 13.759], [-2.0, 8.555, 13.773], [-4.006, 4.561, 13.786], [-3.59, 14.936, 13.814], [-0.589, 8.952, 14.633], [-4.2, 11.349, 14.632], [-3.412, 8.176, 14.638], [0.988, 2.569, 14.64], [0.201, 5.767, 14.625], [2.216, 9.774, 14.657], [-1.388, 12.136, 14.662], [-2.607, 4.961, 14.653], [-6.212, 7.378, 14.675], [3.012, 6.556, 14.67], [-2.395, 10.15, 15.515], [-5.215, 9.374, 15.522], [-1.602, 6.968, 15.505], [2.001, 4.559, 15.504], [1.212, 7.762, 15.51], [0.404, 10.954, 15.53], [-0.8, 3.767, 15.519], [-4.404, 6.159, 15.54], [-3.195, 13.356, 15.537], [0.003, 0.567, 15.542], [-1.398, 12.15, 16.41], [-0.593, 8.956, 16.39], [0.202, 5.765, 16.381], [3.001, 6.558, 16.408], [-4.199, 11.357, 16.392], [-3.404, 8.165, 16.396], [-2.597, 4.959, 16.402], [2.204, 9.766, 16.402], [1.002, 2.569, 16.398], [-6.2, 7.37, 16.417], [-2.799, 11.753, 17.282], [-1.997, 8.559, 17.273], [-1.195, 5.362, 17.274], [1.6, 6.159, 17.276], [-5.6, 10.964, 17.277], [-4.799, 7.767, 17.287], [-3.997, 4.554, 17.283], [0.802, 9.361, 17.279], [-0.398, 2.164, 17.28], [-3.601, 14.966, 17.287], [-3.8, 9.761, 18.144], [-3.001, 6.561, 18.144], [-2.199, 3.36, 18.15], [0.604, 4.158, 18.142], [-6.601, 8.963, 18.152], [-1.796, 13.763, 18.15], [-0.996, 10.561, 18.15], [-0.198, 7.362, 18.142], [2.605, 8.161, 18.152], [-4.598, 12.962, 18.144], [-2.798, 11.756, 19.022], [-1.998, 8.56, 19.019], [-1.196, 5.362, 19.016], [1.602, 6.158, 19.016], [-5.599, 10.964, 19.018], [-4.797, 7.763, 19.026], [-3.998, 4.558, 19.023], [0.802, 9.359, 19.019], [-0.397, 2.162, 19.019], [-3.598, 14.964, 19.023], [-4.199, 11.356, 19.902], [-3.397, 8.16, 19.909], [-2.596, 4.964, 19.901], [0.202, 5.761, 19.899], [1.005, 2.558, 19.9], [-6.198, 7.362, 19.903], [-1.397, 12.16, 19.901], [-0.599, 8.957, 19.902], [2.204, 9.763, 19.896], [3.004, 6.558, 19.897], [-5.199, 9.357, 20.781], [-4.4, 6.158, 20.776], [0.404, 10.964, 20.772], [-0.798, 3.758, 20.773], [0.002, 0.555, 20.77], [-3.196, 13.36, 20.772], [-2.394, 10.162, 20.777], [-1.598, 6.963, 20.78], [1.204, 7.761, 20.77], [2.005, 4.557, 20.774], [-4.198, 11.354, 21.64], [-3.397, 8.16, 21.657], [-2.596, 4.965, 21.642], [0.201, 5.763, 21.638], [1.006, 2.555, 21.639], [-6.196, 7.361, 21.643], [-1.396, 12.161, 21.642], [-0.6, 8.958, 21.643], [2.203, 9.761, 21.634], [3.006, 6.558, 21.633], [-5.597, 10.951, 22.527], [-4.8, 7.762, 22.542], [-3.998, 4.566, 22.52], [-1.198, 5.368, 22.53], [-0.397, 2.159, 22.509], [-3.597, 14.964, 22.513], [-2.797, 11.754, 22.519], [-1.995, 8.558, 22.543], [0.802, 9.359, 22.514], [1.604, 6.158, 22.51]]}}], "notes_on_the_results": {"notes": ["in cells 1, 2 and 3 the two interfaces together are rich in the semiconductor's anions, as the search could choose among a face's endings and add atoms; a real contact with fewer to draw on could have another barrier", "the search could add or remove atoms at the chemical potentials given, as if from a reservoir, and the interface energy includes what that gained; had the two crystals been their only source, with pure elements left over or the alloy's proportions shifted, the same cells would give 3.43 J/m², or less if those elements reacted in turn", "along (001) this ordered alloy is a stack of pure planes, and the search tried only three of each face's four endings, so which parent compound's layer meets the contact, and a surplus of up to a plane, may come from that limit or from only a slight preference"]}, "run_times": ["structure search with the learned potential PET-MAD, 8 runs (131 to 316 atoms): 656 to 1,550 s each on 16 vCPUs (AMD EPYC).", "r²SCAN relaxation in our DFT code, 3 runs (217 to 264 atoms): 275 to 534 s each on 16 vCPUs (AMD EPYC, Intel Xeon).", "r²SCAN single point in our DFT code (217 atoms): 509 s on 60 vCPUs (Intel Xeon).", "r²SCAN single point in our DFT code, 2 runs (259 to 264 atoms): 288 to 298 s each on 60 vCPUs (AMD EPYC, Intel Xeon)."]}